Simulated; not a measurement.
{"material": "amorphous SiO₂/largely crystalline HfO₂ with an oxide layer of 75% Y and 25% Tl", "family": "dipole layers between amorphous silica and largely crystalline hafnia", "design": {"dopant": "Tl", "codopant": "Y", "share": 75}, "added_cations_1e14_per_cm2": {"Tl": 1.81, "Y": 5.44}, "method": "Learned potentials made this structure. NEP89 quenched the two films, and PET-MAD relaxed them, and then, with every mass set to 25 u, melted the middle of the stack at 5000 K, held it at 3200 K for 4.5 ps, cooled it to 1400 K in 9 ps and then to 100 K, and relaxed it. r²SCAN at 500 eV (PAW, Γ point, dipole correction) then relaxed it for up to 12 steps, towards 0.12 eV/Å. Atoms tagged 0 stayed where the potentials put them, and those tagged 2 moved as one body. The undoped stacks' and crystalline oxides' values were calculated beforehand in the DFT code, with the same PAW files. A threshold shift is the vacuum step of a blank, which is the same stack with a layer of HfO₂, less this stack's.", "check_against_measurements": "This method missed its check: for six elements, differences between mean shifts were 0.32 V off, where 0.25 was allowed and predicting no change gives 0.44. That supports a large change's direction, and not its size. The other quantities are unchecked. No measured shift was compared for Tl. Measured with Y alone, in other stacks: −0.14 V for 0.1 nm of its oxide, and −0.22 V for 0.7 nm (Zheng et al., IEEE Transactions on Electron Devices, 2022).", "limits": "There is no silicon channel, gate metal or fixed charge, and the layer was put at the interface by hand. The potentials have no explicit long-range electrostatics. PET-MAD's energies favour large dipoles more than r²SCAN's do, so it probably exaggerates differences between layers. The slab's free faces can set its gap. The melt's height is fixed by an assumed volume for each oxide, which the added thickness mostly repeats.", "note": "This is one small glass. Its step scatters from glass to glass by 0.6 to 1.2 V, depending on the layer, so only the mean of many is a prediction. A state's shares are as the DFT code divides it among the atoms, and another division would give other shares.", "zero_of_the_shifts": "The blank only adds HfO₂ to HfO₂, which should shift nothing, yet its vacuum step lies 0.26 ± 0.05 V from that of the stack with no layer, for an unknown cause. So the zero of these shifts is unsure by about that much, and those from the blank were mostly more negative than the measured ones.", "threshold_shift_of_all_cells_V": {"mean": -0.614, "standard_error": 0.071, "cells": 126, "mean_from_the_stack_with_no_layer": -0.345}, "r2SCAN": {"vacuum_step_hafnia_less_silica_eV": -0.008, "slab_gap_eV": 3.334, "highest_filled_state_shares": {"O": 0.63, "Si": 0.01, "Hf": 0.02, "Y": 0.01, "Tl": 0.32}, "lowest_empty_state_shares": {"O": 0.36, "Si": 0.02, "Hf": 0.06, "Y": 0.11, "Tl": 0.46}, "threshold_shift_V": -1.769, "largest_force_left_eV_per_angstrom": 0.104, "dopants": {"Tl": {"effective_coordination_number": 3.45, "oxygen_bond_angstrom": 2.687, "share_of_its_oxygens_on_Si": 0.62, "share_of_its_oxygens_on_Hf": 0.5}, "Y": {"effective_coordination_number": 4.87, "oxygen_bond_angstrom": 2.225, "share_of_its_oxygens_on_Si": 0.45, "share_of_its_oxygens_on_Hf": 0.66}}, "Si_O_Si_bridges": 38, "oxygens_on_one_Si": 20, "O_O_bonds": 0}, "structure_from_the_learned_potentials": {"cell_angstrom": [10.5, 10.5, 30.0], "elements": "O O Si O Si Si Si O O O O Si O O O O O O O Si O Si O Si O Si Si O O Si O Si O O O O O Si O O Si O Si Si O O Si O O O O Si Si O O O Si O Si O O O O O O O O Si O Si Si O O O O O Hf O O Hf Hf Hf O O Hf O O O O O Hf O O Hf Hf Hf Hf O O O O O Hf O Hf O O O Hf O O O O O O O Hf Hf Hf Hf Hf O Hf Hf O O O O O O Hf O O Hf O O O Hf O O Hf O O O Y O O Tl O Y O O Y O O Y Y O Y Tl O O", "tags": "101011100100100101101010100100100100001110111010000001001110011101100010112121111111211222211212121111211221211222221111112121111111211112211111111111111111111111", "positions_angstrom": [[3.381, 1.473, 10.323], [4.858, 1.587, 7.853], [5.073, 7.015, 9.667], [4.294, 5.002, 6.931], [0.476, 3.055, 11.906], [6.576, 8.781, 11.246], [3.494, 4.226, 18.497], [9.667, 4.363, 6.335], [8.791, 8.791, 8.479], [1.903, 9.64, 12.906], [9.619, 6.216, 7.999], [8.195, 3.984, 6.956], [3.224, 1.505, 13.085], [8.882, 0.385, 5.384], [7.023, 5.058, 6.6], [10.126, 3.218, 10.493], [2.601, 3.229, 6.12], [5.85, 8.419, 9.875], [7.357, 3.196, 10.798], [2.325, 1.642, 6.22], [2.067, 10.04, 18.23], [7.65, 1.052, 6.23], [5.549, 8.801, 12.494], [9.894, 7.629, 8.735], [9.525, 9.638, 12.239], [5.708, 5.776, 7.188], [1.197, 8.036, 6.459], [2.928, 10.47, 15.638], [0.794, 8.129, 8.057], [0.125, 5.529, 6.905], [4.698, 6.271, 11.001], [8.999, 10.402, 8.484], [2.305, 1.253, 7.823], [7.448, 8.667, 14.35], [0.942, 1.291, 5.478], [7.701, 0.554, 7.782], [5.988, 5.991, 8.776], [3.509, 1.893, 8.73], [8.396, 1.477, 12.66], [7.674, 7.6, 11.506], [3.336, 2.437, 11.75], [0.524, 9.231, 5.607], [6.198, 5.298, 14.695], [5.966, 8.181, 13.946], [9.793, 6.9, 12.849], [8.339, 3.732, 8.553], [3.718, 9.09, 16.058], [3.242, 3.494, 8.74], [4.696, 9.592, 7.296], [5.389, 7.23, 6.526], [7.774, 2.646, 6.177], [4.857, 0.524, 6.595], [4.173, 8.086, 7.204], [8.637, 5.389, 10.762], [3.883, 7.493, 8.698], [3.593, 0.827, 5.611], [8.653, 3.818, 10.149], [3.148, 4.335, 20.103], [9.095, 6.801, 11.419], [1.544, 5.079, 7.565], [6.196, 0.616, 5.696], [10.275, 3.815, 13.093], [2.045, 3.433, 11.579], [10.137, 7.512, 10.332], [0.556, 6.672, 5.838], [9.363, 0.419, 10.032], [2.57, 7.999, 16.318], [10.387, 0.167, 5.964], [2.803, 8.039, 6.343], [2.924, 4.26, 7.335], [8.58, 0.332, 11.601], [10.269, 0.291, 7.574], [5.052, 2.682, 21.386], [8.46, 0.893, 21.817], [6.106, 4.424, 22.792], [9.811, 7.427, 15.821], [1.832, 6.17, 23.769], [5.036, 6.175, 21.348], [0.172, 9.759, 14.904], [1.726, 6.186, 19.978], [6.544, 2.639, 17.663], [3.747, 0.81, 18.111], [4.792, 1.826, 16.751], [8.519, 8.014, 21.783], [9.517, 0.922, 23.547], [7.705, 2.767, 20.051], [0.558, 0.881, 20.561], [6.105, 0.924, 22.799], [8.303, 2.672, 23.894], [3.161, 7.922, 23.73], [6.994, 6.176, 22.174], [2.536, 5.491, 18.067], [9.79, 6.223, 18.619], [1.832, 9.668, 23.772], [4.057, 7.926, 21.842], [6.995, 2.673, 22.174], [1.497, 2.583, 20.066], [8.301, 6.166, 23.889], [7.733, 0.773, 17.719], [2.964, 7.886, 20.035], [4.677, 9.49, 17.356], [5.03, 4.023, 18.192], [9.518, 4.422, 23.534], [7.75, 8.041, 17.97], [1.561, 0.777, 14.243], [3.157, 0.92, 23.72], [0.08, 2.664, 22.831], [5.811, 6.58, 13.692], [6.995, 9.674, 22.177], [8.493, 4.37, 21.83], [2.536, 6.106, 21.876], [8.3, 9.668, 23.9], [0.079, 6.169, 22.833], [0.079, 9.668, 22.842], [6.104, 7.924, 22.801], [0.792, 4.417, 24.607], [4.144, 4.417, 21.956], [4.106, 0.926, 21.879], [6.625, 9.748, 18.238], [8.876, 4.503, 19.768], [9.407, 8.44, 14.097], [7.055, 4.394, 13.63], [9.517, 7.922, 23.543], [8.812, 5.888, 16.847], [3.159, 4.424, 23.719], [2.546, 9.676, 21.899], [3.071, 1.058, 20.049], [5.023, 9.658, 21.346], [5.514, 0.857, 18.998], [7.754, 6.149, 20.25], [0.722, 2.962, 16.628], [7.499, 9.591, 20.071], [0.791, 0.922, 24.616], [8.902, 7.872, 19.686], [7.121, 5.919, 15.832], [2.558, 2.833, 18.145], [0.469, 4.431, 20.264], [1.831, 2.669, 23.767], [0.79, 7.916, 24.614], [0.459, 7.72, 20.38], [1.464, 9.564, 20.084], [10.468, 2.465, 18.499], [10.036, 4.454, 16.088], [2.534, 2.699, 21.92], [9.041, 0.947, 19.622], [10.393, 1.724, 15.378], [7.172, 10.244, 11.074], [2.966, 7.184, 12.62], [4.791, 8.631, 14.936], [6.161, 4.695, 11.666], [0.658, 1.439, 12.301], [4.767, 4.655, 15.057], [4.489, 2.549, 14.782], [4.645, 3.287, 12.08], [6.949, 2.754, 15.751], [0.642, 8.994, 16.858], [0.967, 10.107, 11.217], [10.071, 9.469, 18.87], [8.675, 2.878, 14.281], [2.306, 5.714, 15.464], [2.295, 2.562, 15.352], [7.979, 4.283, 17.947]]}, "structure_after_r2SCAN": {"cell_angstrom": [10.5, 10.5, 30.0], "elements": "O O Si O Si Si Si O O O O Si O O O O O O O Si O Si O Si O Si Si O O Si O Si O O O O O Si O O Si O Si Si O O Si O O O O Si Si O O O Si O Si O O O O O O O O Si O Si Si O O O O O Hf O O Hf Hf Hf O O Hf O O O O O Hf O O Hf Hf Hf Hf O O O O O Hf O Hf O O O Hf O O O O O O O Hf Hf Hf Hf Hf O Hf Hf O O O O O O Hf O O Hf O O O Hf O O Hf O O O Y O O Tl O Y O O Y O O Y Y O Y Tl O O", "tags": "101011100100100101101010100100100100001110111010000001001110011101100010112121111111211222211212121111211221211222221111112121111111211112211111111111111111111111", "positions_angstrom": [[3.434, 1.39, 10.28], [4.858, 1.587, 7.853], [5.048, 6.97, 9.677], [4.294, 5.002, 6.931], [0.443, 2.821, 11.893], [6.587, 8.694, 11.223], [3.435, 3.657, 18.32], [9.667, 4.363, 6.335], [8.791, 8.791, 8.479], [1.842, 9.364, 12.867], [9.619, 6.216, 7.999], [8.195, 3.984, 6.956], [3.221, 1.216, 13.035], [8.882, 0.385, 5.384], [7.023, 5.058, 6.6], [10.095, 3.045, 10.483], [2.601, 3.229, 6.12], [5.831, 8.368, 9.867], [7.338, 3.171, 10.77], [2.325, 1.642, 6.22], [2.096, 9.481, 18.142], [7.65, 1.052, 6.23], [5.573, 8.638, 12.468], [9.894, 7.629, 8.735], [9.422, 9.491, 12.262], [5.708, 5.776, 7.188], [1.197, 8.036, 6.459], [2.825, 10.023, 15.639], [0.794, 8.129, 8.057], [0.125, 5.529, 6.905], [4.637, 6.176, 10.97], [8.999, 10.402, 8.484], [2.305, 1.253, 7.823], [7.33, 8.408, 14.422], [0.942, 1.291, 5.478], [7.701, 0.554, 7.782], [5.988, 5.991, 8.776], [3.509, 1.893, 8.73], [8.388, 1.398, 12.633], [7.694, 7.506, 11.426], [3.312, 2.222, 11.758], [0.524, 9.231, 5.607], [6.14, 5.028, 14.625], [5.909, 7.895, 13.867], [9.809, 6.769, 12.804], [8.339, 3.732, 8.553], [3.631, 8.611, 15.949], [3.242, 3.494, 8.74], [4.696, 9.592, 7.296], [5.389, 7.23, 6.526], [7.774, 2.646, 6.177], [4.857, 0.524, 6.595], [4.173, 8.086, 7.204], [8.764, 5.317, 10.697], [3.883, 7.493, 8.698], [3.593, 0.827, 5.611], [8.665, 3.746, 10.147], [3.149, 3.816, 19.925], [9.12, 6.724, 11.374], [1.544, 5.079, 7.565], [6.196, 0.616, 5.696], [10.281, 3.61, 13.083], [2.014, 3.203, 11.583], [10.168, 7.521, 10.33], [0.556, 6.672, 5.838], [9.348, 0.334, 10.047], [2.5, 7.499, 16.175], [10.387, 0.167, 5.964], [2.803, 8.039, 6.343], [2.924, 4.26, 7.335], [8.557, 0.233, 11.608], [10.269, 0.291, 7.574], [5.054, 2.108, 21.219], [8.448, 0.327, 21.641], [6.097, 3.844, 22.627], [9.732, 7.076, 15.723], [1.822, 5.59, 23.604], [5.04, 5.597, 21.176], [0.106, 9.467, 14.881], [1.662, 5.609, 19.82], [6.534, 2.128, 17.577], [3.751, 0.272, 17.962], [4.804, 1.297, 16.606], [8.494, 7.456, 21.639], [9.507, 0.341, 23.382], [7.664, 2.19, 19.811], [0.566, 0.328, 20.395], [6.095, 0.343, 22.634], [8.293, 2.091, 23.728], [3.152, 7.342, 23.565], [6.985, 5.596, 22.009], [2.384, 4.83, 17.844], [9.87, 5.677, 18.551], [1.822, 9.087, 23.608], [4.046, 7.336, 21.678], [6.986, 2.092, 22.009], [1.511, 2.022, 19.962], [8.291, 5.586, 23.724], [7.755, 0.191, 17.54], [2.937, 7.286, 19.864], [4.672, 8.936, 17.19], [4.975, 3.478, 18.013], [9.509, 3.842, 23.369], [7.815, 7.406, 17.836], [1.545, 0.498, 14.232], [3.148, 0.34, 23.555], [0.071, 2.084, 22.666], [5.865, 6.294, 13.549], [6.986, 9.094, 22.012], [8.486, 3.746, 21.65], [2.529, 5.532, 21.715], [8.291, 9.088, 23.735], [0.07, 5.589, 22.668], [0.069, 9.087, 22.677], [6.095, 7.343, 22.636], [0.782, 3.837, 24.442], [4.137, 3.845, 21.794], [4.115, 0.346, 21.726], [6.638, 9.191, 18.064], [8.906, 3.904, 19.597], [9.304, 8.208, 14.115], [6.996, 4.091, 13.599], [9.507, 7.342, 23.378], [8.697, 5.582, 16.84], [3.15, 3.843, 23.554], [2.559, 9.102, 21.744], [3.11, 0.526, 19.906], [5.024, 9.072, 21.17], [5.548, 0.275, 18.82], [7.794, 5.576, 20.115], [0.704, 2.643, 16.591], [7.508, 9.014, 19.887], [0.782, 0.342, 24.451], [8.94, 7.31, 19.605], [7.028, 5.625, 15.786], [2.528, 2.236, 18.034], [0.487, 3.867, 20.2], [1.821, 2.089, 23.602], [0.781, 7.336, 24.449], [0.45, 7.177, 20.327], [1.47, 8.982, 19.969], [10.378, 2.068, 18.418], [9.967, 4.101, 16.032], [2.547, 2.146, 21.764], [9.043, 0.388, 19.459], [10.394, 1.438, 15.315], [7.14, 10.174, 11.078], [2.73, 6.93, 12.563], [4.6, 8.186, 14.734], [6.048, 4.545, 11.674], [0.633, 1.198, 12.255], [4.709, 4.384, 14.966], [4.569, 2.244, 14.714], [4.597, 3.095, 12.119], [6.9, 2.354, 15.665], [0.647, 8.546, 16.753], [0.862, 9.816, 11.207], [10.089, 8.908, 18.755], [8.687, 2.71, 14.322], [2.146, 5.251, 15.217], [2.308, 2.21, 15.307], [7.914, 3.86, 17.818]]}, "run_times": ["melt and quench of 2 cells with the learned potential PET-MAD, 64 runs (162 atoms): 1,993 to 5,493 s each on 4 vCPUs (AMD EPYC, Intel Xeon).", "r²SCAN relaxation, 126 runs (162 atoms): 98 to 1,571 s each on 16 vCPUs (AMD EPYC, Intel Xeon).", "HSE06 single point, 3 runs (162 atoms): 834 to 1,563 s each on 16 vCPUs (Intel Xeon)."]}